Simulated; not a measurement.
{"conductor": "Mo (bcc)", "grain_boundary": "asymmetric 61.9° boundary (1 -5 5)/(-7 -1 1) (Σ17)", "series": ["Asymmetric high-angle grain boundaries in Mo (bcc)", "The asymmetric 61.9° boundary (1 -5 5)/(-7 -1 1) (Σ17) in cubic conductors"], "method_of_the_energies": "Plane-wave PAW DFT in our DFT code, at 0 K, without vibrations or spin–orbit coupling. The periodic cell has 274 atoms, and two boundaries about 15 Å apart, which an inversion makes alike. r²SCAN relaxed its atoms (to 0.015 eV/Å, on a coarser mesh, and without the program's test for saddles) and its third vector. The energies are single points on a mesh of 14 k-points in the whole zone, in a single layer along the normal, with a Gaussian smearing of 0.15 eV extrapolated to none, and with the search for lower electronic states on. Those in PBEsol and RPBE are on r²SCAN's structures, scaled evenly to each method's own bulk volume. The plane waves fade out smoothly around 450 eV in r²SCAN, 450 eV in PBEsol and 450 eV in RPBE. The boundary's energy is the excess over the perfect crystal, on the same k-points in the plane, so that much of their error cancels.", "method_of_the_resistance": "Landauer transmission at zero bias between two semi-infinite perfect crystals, from plane-wave PAW DFT in our DFT code, in r²SCAN, PBEsol and LAK (the meta-GGA of Lebeda, Aschebrock and Kümmel), all on one structure. The junction's potential comes from a slab of 410 atoms, with about 15 Å or more of each crystal, k-points that span 38 Å or more, a Gaussian smearing of 0.1 eV and no search for lower electronic states. Each crystal's potential comes from a bulk run of its own. The plane waves fade out smoothly around 450 eV in r²SCAN, 300 eV in PBEsol and 570 eV in LAK. The conductance per area, G, is averaged over the electrons' energies at 300 K, with the atoms at rest, and is summed over 38 inequivalent k-points in r²SCAN, on a fixed mesh of 12×6. With G₁ and G₂ the perfect crystals' ballistic conductances, the specific resistance is 1/G − (1/G₁ + 1/G₂)/2, a formula that takes the arriving electrons' directions to be randomised. 1 fΩ m² is 10⁻¹⁵ Ω m². The junction is one boundary of the periodic cell, cut midway to the next on each side, and not relaxed again. The program's second, refined self-consistent run was left out.", "structure_found_by": "Learned potentials only proposed the structures. 2 independent searches, and one more from their best, made 2,716 trials on the learned NEP89 and PET-MAD-XS, many with annealing, that varied the grains' slide and the boundary's number of atoms. The learned PET-MAD ranked the best. r²SCAN relaxed 5 candidates, and this is the lowest that ended soundly, as the relaxation's mesh ranked them. No larger repeat was tried, and the search kept the boundary to a layer about 10 Å thick.", "tests": "These tests began from our usual meshes, which have a single layer of k-points along the normal. We tested one randomly drawn high-angle boundary in each of nine conductors, in r²SCAN. Grains about 1.7 times as thick changed the energy by at most 3%. Outside MoSi2, they changed the resistance by 4% in Cu and by under 2% in the rest. In six, 18 Å of each crystal in place of 11, and a finer sum over k-points, each changed the resistance by under 1%. MoSi2's changed by 7% with a longer slab and by 2% with a finer sum. Searches twice as long, from other seeds, changed the energy by at most 1.9% for eight boundaries in elemental metals and eight in compounds, but two of their resistances by 5 and 9%. For one boundary each in CoAl, RhAl, IrAl, NiSi and NiSi2, 22 Å of each crystal in place of 15 changed the resistance by at most 0.4%, though a crystal's potential had strayed by up to 0.5 eV. On 15 ordered grain boundaries in 11 conductors, 25 Å of each crystal in the slab changed the resistance by at most 0.5%. As a second code, SIESTA with TBtrans repeated 21 of our smaller general boundaries and faults in PBEsol, on the same structures and by the same formula. Of those, 9 had guests, and all were drawn at random. Our DFT code's whole resistance differed from SIESTA's by a median 0.9%, and by at most 19%.", "lab_check": "This method missed its lab check. As a share of what measured polycrystals show for each boundary crossed, which is itself uncertain by up to twofold, the median resistance of three to five clean general boundaries was about 110% in Al, 30% in Cu and 30% in Ni. Against less certain measurements it was about 110% in Ag, 50% in Au and 90% in Mo. In Zn the search gave too few boundaries to compare. Earlier studies by this method missed too, as real boundaries in bulk metals resisted more than the calculated ones. These energies haven't been compared with measurements.", "geometry": {"chosen": "At random, from the boundaries with unlike planes on the two sides that fit a small periodic cell, are turned by over 15° and lie over 10° from a symmetric one, leaving out those near Σ3 to Σ11. It stands for a general boundary, but isn't a draw from a real film's.", "lower grain": {"plane": "(1 -5 5)", "along_x": "[0 -1 -1]"}, "upper grain": {"plane": "(-7 -1 1)", "along_x": "[0 -1 -1]"}, "disorientation_deg": 61.9, "that_smallest_equivalent_rotation's_axis_from_the_boundary's_normal_deg": 37, "sigma": 17, "largest_strain_of_either_grain_in_the_plane_percent": 0.0, "r²SCAN_lattice_constants_A": [3.151, 3.151, 3.151]}, "doubts": ["Some of these results are doubtful; see the notes after them."], "energy_J_m2": {"r²SCAN": 1.98, "PBEsol": 1.94, "RPBE": 1.77}, "resistance": {"r²SCAN": {"specific_resistance_fOhm_m2": 0.952, "conductance_per_fOhm_m2": 0.5606, "perfect_crystal's_ballistic_conductance_per_fOhm_m2": {"lower grain": 1.17, "upper grain": 1.24}, "percent_of_channels_reflected": {"lower grain": 52.1, "upper grain": 54.7}, "percent_that_must_reflect_for_want_of_a_channel_at_the_same_wavevector_of_this_cell": {"lower grain": 4.0, "upper grain": 9.0}, "change_in_the_resistance_on_every_other_k_point_percent": 0.1}, "PBEsol": {"specific_resistance_fOhm_m2": 0.898, "conductance_per_fOhm_m2": 0.5874, "perfect_crystal's_ballistic_conductance_per_fOhm_m2": {"lower grain": 1.21, "upper grain": 1.28}, "percent_of_channels_reflected": {"lower grain": 51.6, "upper grain": 54.0}, "percent_that_must_reflect_for_want_of_a_channel_at_the_same_wavevector_of_this_cell": {"lower grain": 4.0, "upper grain": 9.0}, "change_in_the_resistance_on_every_other_k_point_percent": -0.3}, "LAK": {"specific_resistance_fOhm_m2": 1.02, "conductance_per_fOhm_m2": 0.5308, "perfect_crystal's_ballistic_conductance_per_fOhm_m2": {"lower grain": 1.13, "upper grain": 1.2}, "percent_of_channels_reflected": {"lower grain": 53.1, "upper grain": 55.8}, "percent_that_must_reflect_for_want_of_a_channel_at_the_same_wavevector_of_this_cell": {"lower grain": 4.0, "upper grain": 10.0}, "change_in_the_resistance_on_every_other_k_point_percent": 1.4}}, "its_range_across_methods_as_percent_of_their_mean": 13.2, "resistivity_that_one_such_boundary_across_a_line_every_10_nm_would_add_uOhm_cm": {"r²SCAN": 9.52, "PBEsol": 8.98, "LAK": 10.2}, "resistance_over_that_of_a_wall_that_scatters_every_electron_at_random": {"r²SCAN": 1.1, "PBEsol": 1.1, "LAK": 1.2}, "copper_by_the_same_methods": {"of": "the same boundary", "specific_resistance_fOhm_m2": {"r²SCAN": 0.145, "PBEsol": 0.145, "LAK": 0.148}, "this_one's_over_that": {"r²SCAN": 6.6, "PBEsol": 6.2, "LAK": 6.9}}, "another_form_of_this_boundary": {"about": "In r²SCAN, the next form, as the relaxation's mesh ranked them.", "energy_J_m2": 2.0, "specific_resistance_fOhm_m2": 1.01}, "the_boundary": {"about": "In r²SCAN, against the perfect crystal with as many atoms. An atom is disturbed if its dozen or so nearest neighbours lie, as a root mean square, over 0.27 Å from their places on either side.", "repeat's_area_A2": 141.8, "excess_volume_A3_per_A2": 0.24, "disturbed_atoms_per_nm2": 29.6, "thickness_of_their_layer_A": 5.2, "change_in_pairs_within_3.8_A_per_nm2": {"Mo–Mo": -5.6}, "shortest_distances_A": {"Mo–Mo": {"here": 2.39, "in_the_bulk": 2.73}}, "roomiest_hole's_distance_to_its_atoms_A": {"here": 2.19, "in_the_bulk": 1.76}}, "structure": {"repeat_in_the_plane_A": [[8.9117, 0.0, 0.0], [2.2279, 15.9106, 0.0]], "lower_crystal": {"fills_the_heights_below_A": -0.11, "vectors_A": [[-4.4558, 0.0, 0.0], [-2.2279, -15.9106, 0.0], [2.2279, 1.5599, 0.2206]], "atoms_A": [["Mo", 7.798, 7.955, 0.0]]}, "atoms_between_A": [["Mo", 7.798, 7.955, 0.0], ["Mo", 3.342, 7.955, 0.0], ["Mo", 5.569, 9.515, 0.229], ["Mo", 10.025, 9.515, 0.229], ["Mo", 3.342, 11.073, 0.457], ["Mo", 7.798, 11.073, 0.457], ["Mo", 5.57, 12.631, 0.69], ["Mo", 10.026, 12.631, 0.69], ["Mo", 7.796, 14.19, 0.901], ["Mo", 3.341, 14.19, 0.901], ["Mo", 10.025, 15.752, 1.098], ["Mo", 5.569, 15.752, 1.098], ["Mo", 1.115, 1.412, 1.298], ["Mo", 5.57, 1.412, 1.298], ["Mo", 7.798, 2.979, 1.516], ["Mo", 3.342, 2.979, 1.516], ["Mo", 5.569, 4.54, 1.755], ["Mo", 1.113, 4.54, 1.755], ["Mo", 7.798, 6.088, 1.988], ["Mo", 3.342, 6.088, 1.988], ["Mo", 5.569, 7.643, 2.218], ["Mo", 1.113, 7.643, 2.218], ["Mo", 7.797, 9.204, 2.428], ["Mo", 3.342, 9.204, 2.428], ["Mo", 5.57, 10.762, 2.668], ["Mo", 10.026, 10.762, 2.668], ["Mo", 3.341, 12.318, 2.907], ["Mo", 7.797, 12.318, 2.907], ["Mo", 10.025, 13.871, 3.114], ["Mo", 5.569, 13.871, 3.114], ["Mo", 3.342, 15.436, 3.295], ["Mo", 7.798, 15.436, 3.295], ["Mo", 7.798, 1.104, 3.477], ["Mo", 3.342, 1.104, 3.477], ["Mo", 5.569, 2.68, 3.7], ["Mo", 1.113, 2.68, 3.7], ["Mo", 3.341, 4.242, 3.968], ["Mo", 7.797, 4.242, 3.968], ["Mo", 5.57, 5.782, 4.247], ["Mo", 1.114, 5.782, 4.247], ["Mo", 7.797, 7.306, 4.41], ["Mo", 3.341, 7.306, 4.41], ["Mo", 10.025, 8.884, 4.615], ["Mo", 5.569, 8.884, 4.615], ["Mo", 3.341, 10.473, 4.85], ["Mo", 7.797, 10.473, 4.85], ["Mo", 5.57, 12.019, 5.149], ["Mo", 10.026, 12.019, 5.149], ["Mo", 3.342, 13.571, 5.367], ["Mo", 7.798, 13.571, 5.367], ["Mo", 5.569, 15.132, 5.492], ["Mo", 10.025, 15.132, 5.492], ["Mo", 5.57, 0.795, 5.618], ["Mo", 1.114, 0.795, 5.617], ["Mo", 3.341, 2.396, 5.845], ["Mo", 7.797, 2.396, 5.845], ["Mo", 1.113, 3.96, 6.173], ["Mo", 5.568, 3.96, 6.173], ["Mo", 7.797, 5.47, 6.561], ["Mo", 3.341, 5.47, 6.561], ["Mo", 7.796, 8.462, 6.614], ["Mo", 3.34, 8.462, 6.613], ["Mo", 1.113, 6.967, 6.888], ["Mo", 5.568, 6.967, 6.888], ["Mo", 10.024, 10.058, 7.033], ["Mo", 5.568, 10.058, 7.033], ["Mo", 7.797, 11.683, 7.385], ["Mo", 3.341, 11.683, 7.385], ["Mo", 10.024, 13.343, 7.637], ["Mo", 5.568, 13.343, 7.637], ["Mo", 3.342, 14.959, 7.73], ["Mo", 7.798, 14.959, 7.73], ["Mo", 3.342, 0.598, 7.75], ["Mo", 7.798, 0.598, 7.75], ["Mo", 5.568, 2.031, 7.905], ["Mo", 1.112, 2.031, 7.905], ["Mo", 3.34, 3.488, 8.382], ["Mo", 7.796, 3.488, 8.382], ["Mo", 5.569, 4.971, 8.844], ["Mo", 1.113, 4.971, 8.844], ["Mo", 3.34, 9.213, 8.885], ["Mo", 7.796, 9.213, 8.885], ["Mo", 5.568, 11.249, 9.31], ["Mo", 10.023, 11.248, 9.31], ["Mo", 3.339, 6.549, 9.455], ["Mo", 7.795, 6.55, 9.455], ["Mo", 7.795, 13.29, 9.664], ["Mo", 3.339, 13.29, 9.664], ["Mo", 10.021, 15.425, 9.978], ["Mo", 5.565, 15.425, 9.978], ["Mo", 5.567, 8.698, 10.19], ["Mo", 10.023, 8.698, 10.19], ["Mo", 1.107, 2.004, 10.379], ["Mo", 5.563, 2.003, 10.379], ["Mo", 7.794, 10.926, 10.762], ["Mo", 3.339, 10.926, 10.761], ["Mo", 7.793, 4.197, 10.83], ["Mo", 3.338, 4.197, 10.83], ["Mo", 5.566, 13.099, 11.145], ["Mo", 10.022, 13.099, 11.145], ["Mo", 1.109, 6.302, 11.235], ["Mo", 5.565, 6.302, 11.235], ["Mo", 7.794, 15.31, 11.446], ["Mo", 3.338, 15.31, 11.446], ["Mo", 3.337, 8.418, 11.772], ["Mo", 7.792, 8.418, 11.772], ["Mo", 3.338, 1.607, 11.812], ["Mo", 7.794, 1.607, 11.812], ["Mo", 5.565, 10.596, 12.277], ["Mo", 10.021, 10.596, 12.277], ["Mo", 5.565, 3.817, 12.284], ["Mo", 1.109, 3.817, 12.284], ["Mo", 3.336, 12.804, 12.708], ["Mo", 7.792, 12.804, 12.708], ["Mo", 7.791, 5.984, 12.751], ["Mo", 3.336, 5.984, 12.751], ["Mo", 10.019, 15.016, 13.05], ["Mo", 5.563, 15.016, 13.05], ["Mo", 10.019, 8.13, 13.274], ["Mo", 5.563, 8.13, 13.274], ["Mo", 1.107, 1.282, 13.405], ["Mo", 5.563, 1.282, 13.405], ["Mo", 7.791, 10.301, 13.785], ["Mo", 3.335, 10.301, 13.785], ["Mo", 7.791, 3.466, 13.848], ["Mo", 3.335, 3.466, 13.848], ["Mo", 5.563, 12.499, 14.208], ["Mo", 10.019, 12.499, 14.208], ["Mo", 5.564, 5.65, 14.337], ["Mo", 1.108, 5.65, 14.337], ["Mo", 7.791, 14.707, 14.555], ["Mo", 3.335, 14.707, 14.555], ["Mo", 3.335, 7.822, 14.85], ["Mo", 7.791, 7.822, 14.85], ["Mo", 3.334, 0.987, 14.92], ["Mo", 7.79, 0.987, 14.92], ["Mo", 5.563, 9.997, 15.338], ["Mo", 10.019, 9.997, 15.338]], "upper_crystal": {"fills_the_heights_above_A": 15.352, "vectors_A": [[-4.4558, 0.0, 0.0], [2.228, -15.9106, 0.0], [0.0, -6.8634, 0.2206]], "atoms_A": [["Mo", 10.018, 3.152, 15.462]]}}, "notes_on_the_results": {"doubts": ["In r²SCAN another form, within 0.02 J/m² of this one, resists 6% more.", "In PBEsol: a crystal's potential in the slab strays from its bulk's by over 0.15 eV somewhere, so the slab may be too short."]}, "run_times": ["r²SCAN relaxation of the bulk, in our DFT code (1 atoms): 6 s on 16 vCPUs (AMD EPYC).", "search for the boundary's low forms, on the learned potentials NEP89, PET-MAD-XS and PET-MAD, 3 runs: 2,281 to 2,387 s each on 32 vCPUs (AMD EPYC, Intel Xeon).", "r²SCAN relaxation of a form of the boundary, in our DFT code, 5 runs (274 to 294 atoms): 21 to 24 s each on one H200.", "r²SCAN single points of the grains' perfect crystals, in our DFT code (1 atoms): 8 s on one H100.", "r²SCAN single point of the bicrystal, in our DFT code, 2 runs (274 atoms): 128 s each on one H200.", "r²SCAN single points of the grains' perfect crystals, in our DFT code (1 atoms): 11 s on one H200.", "PBEsol relaxation of the bulk, in our DFT code (1 atoms): 7 s on 16 vCPUs (AMD EPYC).", "PBEsol single point of the bicrystal, in our DFT code (274 atoms): 73 s on one H200.", "PBEsol single points of the grains' perfect crystals, in our DFT code (1 atoms): 11 s on one H100.", "RPBE relaxation of the bulk, in our DFT code (1 atoms): 9 s on 16 vCPUs (AMD EPYC).", "RPBE single point of the bicrystal, in our DFT code (274 atoms): 75 s on one H200.", "RPBE single points of the grains' perfect crystals, in our DFT code (1 atoms): 11 s on one H100.", "r²SCAN transmission in our DFT code, 2 runs (410 atoms): 378 to 393 s each on one H200.", "PBEsol transmission in our DFT code (410 atoms): 311 s on one H200.", "LAK transmission in our DFT code (410 atoms): 506 s on one H200."]}